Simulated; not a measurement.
{"material": "Sb(0001) on Sn-ended Ti₂SnC(0001) (211 MAX structure)", "family": "metal films on conducting carbides and nitrides", "design": {"metal": "Sb(0001)", "substrate": "Ti2SnC(0001):Sn"}, "interface": "Sb(0001) on Sn-ended Ti₂SnC(0001) (211 MAX structure)", "metal_structure": "α-arsenic", "model": "A clean film on a clean face, at 0 K. It is strained to a common cell with at least six of its atoms to a layer, and never to a smaller one or a multiple of that, even where the two lattices match, so it usually meets the face at many different sites. The work of adhesion is the work to part them, or twice the metal's surface energy if that is less. The contact angle follows from it by the Young–Dupré equation.", "method": "r²SCAN+rVV10 with PAW at 450 eV, in the DFT code. The learned potential PET-MAD searched for the face's reconstruction and the film's placing, and DFT relaxed the lowest that it found, with the ceramic's lower half held and the film's outer layers rigid. There is no dipole correction. The metal's surface energy is for the film's own strain, by r²SCAN+rVV10, with its own PAW datasets and a smooth cutoff centred on 300 eV. The crystal was strained in the plane as the film is, and its planes' spacing was relaxed. A slab of eight such planes, with one cell in the plane and so no room to reconstruct, was relaxed, and counted from that crystal. With no strain that method gives 0.29 J/m², against 0.30 at 450 eV in the DFT code. Each material's crystal, the ceramic's surface energy and an insulator's band edges were calculated once beforehand, and aren't among this design's timed runs. The crystals and edges are from the DFT code, and a surface energy whose method isn't given above is from the DFT code.", "check_against_measurements": {"summary": "The work of adhesion was compared with published wetting, mostly read at second hand (Samsonov 1980, Xiao 1996, Nicholas 1998, Frage 2002, and others). Nearly all is of liquid drops, whose works were divided by 0.78, the median ratio of the liquids' measured tensions to the calculated surface energies. Only six pairs on these crystals were scored, too few for a verdict. Changes between Ag, Cu, Co and Ni on TiN were 0.89 J/m² off, against 1.68 for predicting none. The one change of substrate was 2.7 J/m² off, against a single doubtful angle for Co on ZrN, so the least change is supported only for a change of metal. On TiN and TiC, Ag, Cu, Co and Sn came out 0.5 to 1.2 J/m² too high. Pairs that reacted in the laboratory or were disputed were left out, though some are allowed here, such as Co on TiC. The angle was not scored, and the height is unchecked. Those six are all on the rock salt structure. Two that were found later, Cu on Mo₂C and Ag on Ti₂SnC, were missed by 0.1 and 0.2 J/m². The second was calculated to wet fully, so its value is just twice silver's surface energy. The other structures are unchecked, as are films of Sb, Bi and compounds.", "properties": {"work of adhesion": {"bar": "missed, with an error in a change of 1.30 J/m² where at most 0.45 was allowed, on 4 independent changes where 8 were needed", "least_change_taken_as_resolved": "1.5 J/m²"}}}, "warnings": ["This face's ending names its highest atoms, or an ionic crystal's highest cation, which needn't make up its whole outer plane."], "caution": "Some of these results are doubtful; see the notes after them.", "work_of_adhesion_J_per_m2": 0.44, "work_to_part_J_per_m2": 0.64, "work_to_part_before_sides_relax_J_per_m2": 0.69, "work_to_part_by_PET_MAD_J_per_m2": 0.31, "given_back_as_sides_relax_J_per_m2": {"film": 0.02, "ceramic": 0.02}, "contact_angle_degrees": 0, "metal_surface_energy_J_per_m2": 0.22, "ceramic_surface_energy_mean_of_both_faces_J_per_m2": 2.21, "first_layer_above_highest_ceramic_atom_angstrom": 2.9, "first_layer_to_nearest_ceramic_atom": {"Sb–Ti": {"least_angstrom": 5.42, "mean_angstrom": 5.51, "film_atoms": 7, "film_atoms_near_the_least": 7, "near_means_within_angstrom": 0.35}, "Sb–C": {"least_angstrom": 6.42, "mean_angstrom": 6.61, "film_atoms": 7, "film_atoms_near_the_least": 6, "near_means_within_angstrom": 0.35}, "Sb–Sn": {"least_angstrom": 3.13, "mean_angstrom": 3.25, "film_atoms": 7, "film_atoms_near_the_least": 7, "near_means_within_angstrom": 0.35}}, "in_the_top_angstrom_of_a_cell_of_the_bare_face": "1 Sn", "area_angstrom2": 103.5, "film_principal_strains": [-0.0452, -0.0452], "angle_as_laid_between_film_shortest_in_plane_bond_and_face_shortest_repeat_degrees": 10.9, "k_mesh": [3, 3, 1], "crystals": ["Ti₂SnC is indexed in P63/mmc, with a = 3.156 Å, c = 13.692 Å, as DFT relaxed it. It started from the Materials Project's entry mp-3871, which PET-MAD relaxed first.", "Sb is indexed in R-3m, with a = 4.328 Å, c = 11.344 Å, as DFT relaxed it. It started from the Crystallography Open Database's entry 9009655, which PET-MAD relaxed first."], "structure_relaxed_by_PET_MAD": {"cell_angstrom": [[0.0, 10.933, 0.0], [-9.468, 5.467, 0.0], [0.0, 0.0, 35.29]], "elements": ["Ti", "Ti", "Ti", "Ti", "Ti", "Ti", "Ti", "Ti", "Ti", "Ti", "Ti", "Ti", "C", "C", "C", "C", "C", "C", "C", "C", "C", "C", "C", "C", "Ti", "Ti", "Ti", "Ti", "Ti", "Ti", "Ti", "Ti", "Ti", "Ti", "Ti", "Ti", "Sn", "Sn", "Sn", "Sn", "Sn", "Sn", "Sn", "Sn", "Sn", "Sn", "Sn", "Sn", "Ti", "Ti", "Ti", "Ti", "Ti", "Ti", "Ti", "Ti", "Ti", "Ti", "Ti", "Ti", "C", "C", "C", "C", "C", "C", "C", "C", "C", "C", "C", "C", "Ti", "Ti", "Ti", "Ti", "Ti", "Ti", "Ti", "Ti", "Ti", "Ti", "Ti", "Ti", "Sn", "Sn", "Sn", "Sn", "Sn", "Sn", "Sn", "Sn", "Sn", "Sn", "Sn", "Sn", "Sb", "Sb", "Sb", "Sb", "Sb", "Sb", "Sb", "Sb", "Sb", "Sb", "Sb", "Sb", "Sb", "Sb", "Sb", "Sb", "Sb", "Sb", "Sb", "Sb", "Sb", "Sb", "Sb", "Sb", "Sb", "Sb", "Sb", "Sb", "Sb", "Sb", "Sb", "Sb", "Sb", "Sb", "Sb", "Sb", "Sb", "Sb", "Sb", "Sb", "Sb", "Sb"], "positions_angstrom": [[-4.734, 4.556, 5.5], [-6.312, 7.289, 5.5], [-7.89, 10.022, 5.5], [-9.468, 7.289, 5.5], [-1.578, 4.556, 5.5], [-3.156, 7.289, 5.5], [-4.734, 10.022, 5.5], [-6.312, 12.755, 5.5], [-7.89, 4.556, 5.5], [-9.468, 12.755, 5.5], [-1.578, 10.022, 5.5], [-3.156, 1.822, 5.5], [-4.734, 2.733, 6.545], [-6.312, 5.467, 6.545], [-7.89, 8.2, 6.545], [-9.468, 5.467, 6.545], [-1.578, 2.733, 6.545], [-3.156, 5.467, 6.545], [-4.734, 8.2, 6.545], [-6.312, 10.933, 6.545], [-7.89, 13.666, 6.545], [-9.468, 10.933, 6.545], [-1.578, 8.2, 6.545], [-3.156, 10.933, 6.545], [-3.156, 3.645, 7.696], [-4.734, 6.378, 7.696], [-6.312, 9.111, 7.696], [-7.89, 6.378, 7.696], [-9.468, 9.111, 7.696], [-1.578, 6.378, 7.696], [-3.156, 9.111, 7.696], [-4.734, 11.845, 7.696], [-6.312, 3.645, 7.696], [-7.89, 11.845, 7.696], [-9.468, 14.578, 7.696], [-1.578, 0.912, 7.696], [-4.734, 4.556, 10.012], [-6.312, 7.289, 10.012], [-7.89, 10.022, 10.012], [0.0, 1.822, 10.012], [-1.578, 4.556, 10.012], [-3.156, 7.289, 10.012], [-4.734, 10.022, 10.012], [-6.312, 12.755, 10.012], [-7.89, 4.556, 10.012], [0.0, 7.289, 10.012], [-1.578, 10.022, 10.012], [-3.156, 1.822, 10.012], [-3.166, 3.646, 12.346], [-4.736, 6.38, 12.355], [-6.306, 9.114, 12.344], [-7.888, 6.373, 12.345], [-0.003, 3.646, 12.329], [-1.586, 6.386, 12.346], [-3.158, 9.113, 12.358], [-4.735, 11.847, 12.355], [-6.314, 3.646, 12.36], [-7.89, 11.854, 12.345], [-0.002, 9.112, 12.356], [-1.583, 0.905, 12.346], [-4.737, 13.667, 13.476], [-6.314, 5.468, 13.475], [-7.889, 8.2, 13.447], [-0.003, 10.93, 13.467], [-1.584, 2.731, 13.449], [-3.162, 5.47, 13.468], [-4.734, 8.203, 13.474], [-6.312, 10.936, 13.465], [-7.894, 13.668, 13.476], [-0.005, 5.471, 13.448], [-1.584, 8.202, 13.476], [-3.158, 10.931, 13.475], [-4.734, 4.558, 14.613], [-6.314, 7.298, 14.594], [-7.898, 10.023, 14.564], [-9.469, 7.292, 14.566], [-1.581, 4.552, 14.568], [-3.16, 7.292, 14.612], [-4.736, 10.024, 14.608], [-6.317, 12.753, 14.612], [-7.897, 4.559, 14.612], [-9.48, 12.754, 14.597], [-1.582, 10.022, 14.612], [-3.154, 1.817, 14.598], [-3.149, 3.616, 17.049], [-4.749, 6.387, 17.111], [-6.356, 9.166, 17.062], [-7.874, 6.427, 17.044], [-9.478, 9.122, 16.968], [-1.61, 6.336, 17.079], [-3.166, 9.129, 17.126], [-4.756, 11.868, 17.109], [-6.32, 3.661, 17.084], [-7.944, 11.855, 17.044], [-9.462, 14.586, 17.117], [-1.535, 0.932, 17.074], [-10.908, 24.052, 20.228], [-12.265, 16.961, 20.234], [-13.599, 20.91, 20.269], [-16.294, 28.712, 20.261], [-14.911, 24.794, 20.231], [-17.664, 21.666, 20.266], [-9.542, 20.116, 20.234], [-13.112, 23.237, 21.909], [-14.519, 27.123, 21.898], [-15.848, 20.122, 21.912], [-9.104, 22.484, 21.838], [-17.179, 24.027, 21.837], [-10.454, 15.453, 21.903], [-11.801, 19.31, 21.847], [-8.644, 13.873, 24.498], [-9.996, 17.778, 24.498], [-11.349, 21.682, 24.498], [-14.054, 18.559, 24.498], [-12.701, 25.587, 24.498], [-15.407, 22.463, 24.498], [-16.759, 26.368, 24.498], [-10.898, 24.025, 26.008], [-12.25, 16.997, 26.008], [-13.603, 20.902, 26.008], [-16.308, 28.711, 26.008], [-14.956, 24.806, 26.008], [-17.661, 21.682, 26.008], [-9.545, 20.121, 26.008], [-13.152, 23.244, 28.28], [-14.505, 27.149, 28.28], [-15.858, 20.121, 28.28], [-9.094, 22.463, 28.28], [-17.21, 24.025, 28.28], [-10.447, 15.435, 28.28], [-11.8, 19.34, 28.28], [-8.644, 13.873, 29.79], [-9.996, 17.778, 29.79], [-11.349, 21.682, 29.79], [-14.054, 18.559, 29.79], [-12.701, 25.587, 29.79], [-15.407, 22.463, 29.79], [-16.759, 26.368, 29.79]]}, "structure_relaxed_by_DFT": {"cell_angstrom": [[0.0, 10.933, 0.0], [-9.468, 5.467, 0.0], [0.0, 0.0, 35.29]], "elements": ["Ti", "Ti", "Ti", "Ti", "Ti", "Ti", "Ti", "Ti", "Ti", "Ti", "Ti", "Ti", "C", "C", "C", "C", "C", "C", "C", "C", "C", "C", "C", "C", "Ti", "Ti", "Ti", "Ti", "Ti", "Ti", "Ti", "Ti", "Ti", "Ti", "Ti", "Ti", "Sn", "Sn", "Sn", "Sn", "Sn", "Sn", "Sn", "Sn", "Sn", "Sn", "Sn", "Sn", "Ti", "Ti", "Ti", "Ti", "Ti", "Ti", "Ti", "Ti", "Ti", "Ti", "Ti", "Ti", "C", "C", "C", "C", "C", "C", "C", "C", "C", "C", "C", "C", "Ti", "Ti", "Ti", "Ti", "Ti", "Ti", "Ti", "Ti", "Ti", "Ti", "Ti", "Ti", "Sn", "Sn", "Sn", "Sn", "Sn", "Sn", "Sn", "Sn", "Sn", "Sn", "Sn", "Sn", "Sb", "Sb", "Sb", "Sb", "Sb", "Sb", "Sb", "Sb", "Sb", "Sb", "Sb", "Sb", "Sb", "Sb", "Sb", "Sb", "Sb", "Sb", "Sb", "Sb", "Sb", "Sb", "Sb", "Sb", "Sb", "Sb", "Sb", "Sb", "Sb", "Sb", "Sb", "Sb", "Sb", "Sb", "Sb", "Sb", "Sb", "Sb", "Sb", "Sb", "Sb", "Sb"], "positions_angstrom": [[-4.734, 4.556, 5.5], [-6.312, 7.289, 5.5], [-7.89, 10.022, 5.5], [-9.468, 7.289, 5.5], [-1.578, 4.556, 5.5], [-3.156, 7.289, 5.5], [-4.734, 10.022, 5.5], [-6.312, 12.755, 5.5], [-7.89, 4.556, 5.5], [-9.468, 12.755, 5.5], [-1.578, 10.022, 5.5], [-3.156, 1.822, 5.5], [-4.734, 2.733, 6.545], [-6.312, 5.467, 6.545], [-7.89, 8.2, 6.545], [-9.468, 5.467, 6.545], [-1.578, 2.733, 6.545], [-3.156, 5.467, 6.545], [-4.734, 8.2, 6.545], [-6.312, 10.933, 6.545], [-7.89, 13.666, 6.545], [-9.468, 10.933, 6.545], [-1.578, 8.2, 6.545], [-3.156, 10.933, 6.545], [-3.156, 3.645, 7.696], [-4.734, 6.378, 7.696], [-6.312, 9.111, 7.696], [-7.89, 6.378, 7.696], [-9.468, 9.111, 7.696], [-1.578, 6.378, 7.696], [-3.156, 9.111, 7.696], [-4.734, 11.845, 7.696], [-6.312, 3.645, 7.696], [-7.89, 11.845, 7.696], [-9.468, 14.578, 7.696], [-1.578, 0.912, 7.696], [-4.734, 4.556, 10.012], [-6.312, 7.289, 10.012], [-7.89, 10.022, 10.012], [0.0, 1.822, 10.012], [-1.578, 4.556, 10.012], [-3.156, 7.289, 10.012], [-4.734, 10.022, 10.012], [-6.312, 12.755, 10.012], [-7.89, 4.556, 10.012], [0.0, 7.289, 10.012], [-1.578, 10.022, 10.012], [-3.156, 1.822, 10.012], [-3.163, 3.639, 12.325], [-4.731, 6.374, 12.33], [-6.308, 9.112, 12.318], [-7.882, 6.373, 12.322], [-0.001, 3.644, 12.309], [-1.582, 6.38, 12.322], [-3.155, 9.111, 12.327], [-4.736, 11.846, 12.33], [-6.311, 3.645, 12.336], [-7.891, 11.853, 12.322], [0.002, 9.114, 12.33], [-1.579, 0.906, 12.321], [-4.735, 13.663, 13.459], [-6.308, 5.467, 13.456], [-7.885, 8.2, 13.428], [0.004, 10.932, 13.444], [-1.581, 2.728, 13.432], [-3.157, 5.463, 13.447], [-4.729, 8.202, 13.446], [-6.313, 10.938, 13.442], [-7.891, 13.671, 13.455], [-0.003, 5.471, 13.43], [-1.581, 8.203, 13.448], [-3.156, 10.929, 13.448], [-4.726, 4.551, 14.572], [-6.303, 7.297, 14.545], [-7.893, 10.027, 14.52], [-9.463, 7.289, 14.523], [-1.578, 4.548, 14.527], [-3.155, 7.29, 14.557], [-4.734, 10.022, 14.552], [-6.322, 12.752, 14.569], [-7.888, 4.566, 14.569], [-9.477, 12.759, 14.547], [-1.577, 10.021, 14.556], [-3.153, 1.81, 14.554], [-3.127, 3.569, 16.959], [-4.719, 6.354, 17.008], [-6.339, 9.168, 16.934], [-7.84, 6.439, 16.942], [-9.46, 9.1, 16.867], [-1.611, 6.313, 16.944], [-3.162, 9.115, 16.988], [-4.774, 11.852, 17.005], [-6.311, 3.652, 17.045], [-7.964, 11.851, 16.943], [-9.437, 14.591, 17.004], [-1.512, 0.893, 16.955], [-10.909, 24.07, 19.848], [-12.28, 16.979, 19.904], [-13.691, 20.915, 19.969], [-16.225, 28.782, 19.974], [-14.912, 24.799, 19.921], [-17.629, 21.586, 19.979], [-9.555, 20.117, 19.999], [-13.091, 23.234, 21.566], [-14.521, 27.117, 21.594], [-15.848, 20.123, 21.756], [-9.082, 22.528, 21.478], [-17.18, 23.988, 21.504], [-10.471, 15.46, 21.564], [-11.854, 19.326, 21.528], [-8.641, 13.871, 24.111], [-9.994, 17.775, 24.111], [-11.346, 21.68, 24.111], [-14.051, 18.556, 24.111], [-12.699, 25.585, 24.111], [-15.404, 22.461, 24.111], [-16.757, 26.366, 24.111], [-10.895, 24.023, 25.621], [-12.248, 16.994, 25.621], [-13.6, 20.899, 25.621], [-16.306, 28.708, 25.621], [-14.953, 24.804, 25.621], [-17.658, 21.68, 25.621], [-9.543, 20.118, 25.621], [-13.15, 23.242, 27.892], [-14.502, 27.146, 27.892], [-15.855, 20.118, 27.892], [-9.092, 22.461, 27.892], [-17.208, 24.023, 27.892], [-10.444, 15.432, 27.892], [-11.797, 19.337, 27.892], [-8.641, 13.871, 29.402], [-9.994, 17.775, 29.402], [-11.346, 21.68, 29.402], [-14.051, 18.556, 29.402], [-12.699, 25.585, 29.402], [-15.404, 22.461, 29.402], [-16.757, 26.366, 29.402]]}, "work_of_adhesion_is_capped": "The calculated work to part is larger than the metal's own work of cohesion, so the work of adhesion is the latter. The work to part is the interface's, and a margin of under about 0.1 J/m² doesn't settle which would break first.", "notes_on_the_results": {"warnings": ["To fit the cell, the film's area is reduced by over 5%. The metal's surface energy is that strained film's. The comparison with measurements used unstrained ones, so it doesn't test this one.", "The work to part, the contact angle and any cap on the work of adhesion are the strained film's too. A thick film or a drop would shed the strain, and its values would need a less strained cell."]}, "run_times": ["search of a film's placings with PET-MAD (138 atoms): 70 s on 16 vCPUs (AMD EPYC).", "r²SCAN+rVV10 relaxation of a slab, 5 runs (42 to 138 atoms): 35 to 1,665 s each on 16 vCPUs (AMD EPYC, Intel Xeon).", "r²SCAN+rVV10 relaxation of a metal's crystal and slab, 2 runs (8 atoms): 29 to 34 s each on 16 vCPUs (AMD EPYC, Intel Xeon)."]}